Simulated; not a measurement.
{"formula": "Lu2Si2O7", "space_group": "P-1", "property": "spin–orbit splittings at the band edges", "method": {"name": "r²SCAN with spin–orbit coupling", "program": "dft", "known_error": "In our tests on 11 semiconductors with no atom heavier than tellurium, r²SCAN's split-off energies were typically 5% under the measured ones (in Carrier and Wei, arXiv:cond-mat/0403409), while its gaps are usually too narrow, and its spin splittings have had only one test against measurement (Sakano et al., arXiv:1205.3005)."}, "notes": ["The bands, and so the gap, were made self-consistent with spin–orbit coupling, with no atom moved.", "The crystal has an inversion, which with time reversal keeps every level twofold, so no band's spins are split.", "r²SCAN puts lutetium's filled 4f level too high, so it may form the valence top here or mix into it, where a real crystal's doesn't.", "Coordinates of k are in the reciprocal axes of the conventional cell.", "The remaining notes are on the crystal's structure and ground state.", "The gap in r²SCAN is typically 20 to 30% too narrow, by our tests."], "caution": "The crystal's structure or ground state is in some doubt; see the notes after the results.", "structure": {"cell": {"a": 6.533, "b": 6.555, "c": 11.895, "alpha": 94.22, "beta": 91.8, "gamma": 92.47}, "sites": [["Lu", "2i", 0.0457, 0.3269, 0.114], ["Lu", "2i", 0.1178, 0.0887, 0.3554], ["Lu", "2i", 0.3239, 0.8252, 0.111], ["Lu", "2i", 0.3678, 0.2128, 0.6355], ["Si", "2i", 0.1426, 0.6232, 0.3762], ["Si", "2i", 0.1572, 0.1484, 0.8863], ["Si", "2i", 0.3781, 0.722, 0.5936], ["Si", "2i", 0.4882, 0.6654, 0.8256], ["O", "2i", 0.0013, 0.3345, 0.9178], ["O", "2i", 0.0035, 0.9826, 0.8141], ["O", "2i", 0.0396, 0.2281, 0.5844], ["O", "2i", 0.0731, 0.4104, 0.3068], ["O", "2i", 0.2262, 0.9016, 0.6226], ["O", "2i", 0.228, 0.0816, 0.0083], ["O", "2i", 0.2797, 0.5702, 0.4881], ["O", "2i", 0.2907, 0.782, 0.3105], ["O", "2i", 0.3, 0.7047, 0.9075], ["O", "2i", 0.3496, 0.4859, 0.1238], ["O", "2i", 0.3535, 0.2114, 0.8168], ["O", "2i", 0.3881, 0.1329, 0.2145], ["O", "2i", 0.4013, 0.5615, 0.6941], ["O", "2i", 0.411, 0.1756, 0.4499]], "relaxed_in": "r²SCAN", "starting_structure": "a calculated one from the Open Quantum Materials Database"}, "values": {"r²SCAN_gap_without_the_coupling_eV": 5.24, "r²SCAN_gap_with_the_coupling_eV": 5.22, "valence_top_at": "near k = (0, 0.5, −0.37)", "conduction_bottom_at": "Γ", "valence_spin_splitting_meV": 0, "valence_spin_splitting_coefficient_α_eV_Å": 0, "conduction_spin_splitting_meV": 0, "conduction_spin_splitting_coefficient_α_eV_Å": 0}, "measured": ["Measured on Lu2Si2O7 (C2/m): optical gap 7.15 eV (10 K, exciton peak in synchrotron VUV luminescence excitation)."], "ground_state": {"method": "r²SCAN", "program": "dft", "energy_above_hull_meV_per_atom": 31, "magnetic_order": "none"}, "notes_on_the_results": {"notes": ["Without the coupling, neither edge is a threefold level that lies clear of the other bands, so no split-off energy is given.", "The remaining notes are on the crystal's structure and ground state.", "The crystal lies 31 meV per atom above another structure of this formula, a measured one (COD 8100597) in space group C2/m."]}, "run_times": {"this_property": ["r²SCAN+SOC single point with band energies (44 atoms, 18 k-points, with a search for the band edges over many further k-points): 50 s on 16 vCPUs (AMD EPYC)."]}}